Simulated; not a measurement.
{"formula": "KYMgTe3", "space_group": "Cmcm", "property": "relaxed structure and formation energy", "method": {"name": "r²SCAN+rVV10", "program": "dft"}, "notes": ["A learned potential took the relaxation's first steps, and DFT finished it. No distortion of lower symmetry was looked for, except any that an order of spins or orbitals brings, so the crystal may be unstable against one.", "The values with spin–orbit coupling rest on a further run, with no atom moved. All the others leave it out.", "The hull is built from a list of measured and predicted phases of these elements, in the same method. Most of those were relaxed by a learned potential and then loosely by DFT, which in a few left the potential's cell as it was.", "In our tests the cohesive energies of 22 transition metals missed by 0.4 eV per atom on average, and a compound carries its elements' errors in proportion.", "A label such as Te1 counts that element's sites, in the structure's order.", "The formation energy is relative to bcc K, hcp Y (ferromagnetic in r²SCAN+rVV10, unlike the real metal; the moments lower that metal by about 40 meV per Y atom), hcp Mg and trigonal Te.", "Our list of phases has no other structure of this formula, so none was compared.", "The gap in r²SCAN+rVV10 is typically 20 to 30% too narrow, by our tests.", "With spin–orbit coupling a gap in r²SCAN+rVV10 is usually too narrow, so it needn't be nearer the real one than the gap without."], "structure": {"cell": {"a": 4.471, "b": 15.462, "c": 11.765}, "sites": [["K", "4c", 0, 0.2495, 0.25], ["Y", "4a", 0, 0, 0], ["Mg", "4c", 0, 0.5349, 0.25], ["Te", "4c", 0, 0.9265, 0.25], ["Te", "8f", 0, 0.3675, 0.5554]], "relaxed_in": "r²SCAN+rVV10", "before_relaxation": {"source": "a calculated one from the Alexandria database", "space_group": "Cmcm", "cell": {"a": 4.502, "b": 16.05, "c": 11.846}, "sites": [["K", "4c", 0, 0.2469, 0.25], ["Y", "4a", 0, 0, 0], ["Mg", "4c", 0, 0.531, 0.25], ["Te", "4c", 0, 0.9257, 0.25], ["Te", "8f", 0, 0.3724, 0.5563]]}}, "values": {"formation_energy_eV_per_atom": -1.423, "energy_above_hull_meV_per_atom": 31, "cohesive_energy_eV_per_atom": 3.86, "band_gap_eV": 1.98, "gap_is_direct": false, "least_direct_gap_eV": 2.03, "density_g_per_cm3": 4.37, "volume_Å3_per_atom": 33.88, "magnetic_order": "none", "formation_energy_with_spin_orbit_eV_per_atom": -1.415, "band_gap_with_spin_orbit_eV": 1.74, "least_direct_gap_with_spin_orbit_eV": 1.82, "dimensions_of_bonding": 3, "is_polar": false, "nearest_neighbours_Å": {"Mg–Te": 2.74, "Y–Te": 3.1, "K–Te": 3.53}, "neighbours": {"K": "8 Te (2 at 3.53, 4 at 3.68 and 2 at 4.03 Å) and 2 Mg at 4.00 Å", "Y": "6 Te (4 at 3.10 and 2 at 3.15 Å) [YTe₆ octahedron]", "Mg": "4 Te (2 at 2.74 and 2 at 2.79 Å) [MgTe₄ tetrahedron, angles 106 to 113°]", "Te1": "2 Mg at 2.79 Å (106° apart), 2 Y at 3.15 Å and 2 K at 3.53 Å", "Te2": "1 Mg at 2.74 Å, 2 Y at 3.10 Å and 3 K (2 at 3.68 and 1 at 4.03 Å)"}, "shortest_distances_of_other_pairs_Å": {"Y–Mg": 3.73}, "lowest_mixture_of_other_formulas": [{"formula": "KYTe2", "space_group": "R-3m", "share_of_atoms": 0.667, "formation_energy_eV_per_atom": -1.666, "structure_is_from": "the Materials Project"}, {"formula": "MgTe", "space_group": "P6_3mc", "share_of_atoms": 0.333, "formation_energy_eV_per_atom": -1.029, "structure_is_from": "the Materials Project"}], "energy_above_that_mixture_meV_per_atom": 31}, "notes_on_the_results": {"notes": ["Through its 6 Te, Y shares edges with 2 Y and 4 Mg, and corners with 2 Y (Y–Te–Y 138°). Through its 4 Te, Mg shares edges with 4 Y, and corners with 2 Mg (Mg–Te–Mg 106°). That count leaves out K.", "No moments survive from a start with parallel spins.", "The band gap is indirect, from Γ to the zone-boundary point k = (0, 1, 0). The least direct gap lies at the zone-boundary point k = (0, 1, 0). Here k is in the reciprocal axes of the conventional cell."], "on_the_method": {"known_error": "On compounds with a large volume per atom in our tests, it missed measured formation enthalpies by 0.06 eV per atom and volumes by 1.7% on average. Its competing phases and elements may have used any of our builds. Put on one zero, their energies agreed within 0.13 meV per atom in nine of ten, but about one magnetic run in fifty ended in another state."}}, "run_times": {"relaxation_and_ground_state": ["The learned potential PET-MAD, first guess at the structure, which DFT may not use (12 atoms): 9 s on 4 vCPUs (AMD EPYC).", "r²SCAN+rVV10 single point, 3 runs (12 atoms): from 8 s (20 k-points) to 23 s (120 k-points) on 4 vCPUs (Intel Xeon), summing to 53 s.", "r²SCAN+rVV10 relaxation (12 atoms, 24 k-points, 6 steps): 26 s on 4 vCPUs (Intel Xeon).", "r²SCAN+rVV10 single point with band energies (12 atoms, 24 k-points, bands at 49 k-points): 10 s on 16 vCPUs (Intel Xeon).", "r²SCAN+rVV10 single point with band energies (12 atoms, 24 k-points, bands at 8 k-points): 11 s on 4 vCPUs (Intel Xeon).", "r²SCAN+rVV10+SOC single point with band energies, 2 runs (12 atoms, 20 k-points): 10 s (bands at 8 k-points) and 17 s (with a search for the band edges over many further k-points) on 16 vCPUs (Intel Xeon).", "Together these used 16 vCPU-minutes."]}}